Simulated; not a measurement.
{"series": "On a face-centred cubic metal's (111) face with an adatom, a metal atom takes 2 Cl and then 1 NH₃", "what_changes": "the metal", "about": "These values are gathered from the members' own records, and the series may have further members that aren't given here. A pair of members is compared in the methods that have both. The methods disagree on it if two put it in opposite orders, each by more than any stated margin, and it's otherwise too close to tell if one is within that margin. Signs are counted likewise. A percentage is null where the mean size is within the margin. Agreement between methods doesn't show that they're right.", "quantities": [{"quantity": "the energy of the whole removal from this site, in eV", "methods_and_checks": ["A model of a step in thermal atomic layer etching. Materials and reagents are varied systematically, so this pair needn't be a known or workable etch. Each value is the energy of its equation's right side less the left, so a large positive one is a very unfavourable step. What isn't in square brackets is a gas. Each gas is the one written molecule, though some would condense or form dimers, as those of Al and Ga do strongly. Plane-wave PAW DFT, with no zero-point terms. Learned potentials proposed the structures, r²SCAN+rVV10 converged them, and any other method is a single point on those. RPBE has no dispersion term, so can put a state that dispersion binds, as it does a large adsorbed molecule, far too high. This sort of step hasn't been checked against measurements on surfaces."], "members": [{"member": "Cu", "note": "[surface] + 2 HCl + NH₃ → [flat surface] + CuCl₂(NH₃) + H₂.", "r²SCAN+rVV10": -0.81, "rev-vdW-DF2": -0.53, "RPBE": -0.58}, {"member": "Ni", "note": "[surface] + 2 HCl + NH₃ → [flat surface] + NiCl₂(NH₃) + H₂.", "r²SCAN+rVV10": -1.53, "rev-vdW-DF2": -0.76, "RPBE": -0.92}], "agreement": {"margin": 0.03, "all methods but RPBE": {"on_each_member's_sign": {"agree": 2, "disagree": 0}, "on_each_pair's_order": {"agree": 1, "disagree": 0}}, "all methods": {"on_each_member's_sign": {"agree": 2, "disagree": 0}, "on_each_pair's_order": {"agree": 1, "disagree": 0}}, "rev-vdW-DF2 against r²SCAN+rVV10": {"on_each_member's_sign": {"agree": 2, "disagree": 0}, "on_each_pair's_order": {"agree": 1, "disagree": 0}, "mean_difference": 0.525, "mean_absolute_difference_as_percent_of_the_mean_size": 44.9, "mean_absolute_difference_in_changes_between_members_as_percent_of_their_mean_size": 68.1}, "RPBE against r²SCAN+rVV10": {"on_each_member's_sign": {"agree": 2, "disagree": 0}, "on_each_pair's_order": {"agree": 1, "disagree": 0}, "mean_difference": 0.42, "mean_absolute_difference_as_percent_of_the_mean_size": 35.9, "mean_absolute_difference_in_changes_between_members_as_percent_of_their_mean_size": 52.8}}}, {"quantity": "the energy of the whole removal from the bulk crystal, in eV", "methods_and_checks": ["A model of a step in thermal atomic layer etching. Materials and reagents are varied systematically, so this pair needn't be a known or workable etch. Each value is the energy of its equation's right side less the left, so a large positive one is a very unfavourable step. What isn't in square brackets is a gas. Each gas is the one written molecule, though some would condense or form dimers, as those of Al and Ga do strongly. Plane-wave PAW DFT, with no zero-point terms. Learned potentials proposed the structures, r²SCAN+rVV10 converged them, and any other method is a single point on those. RPBE has no dispersion term, so can put a state that dispersion binds, as it does a large adsorbed molecule, far too high. This sort of step hasn't been checked against measurements on surfaces."], "members": [{"member": "Cu", "note": "[Cu's share of the crystal] + 2 HCl + NH₃ → CuCl₂(NH₃) + H₂.", "r²SCAN+rVV10": 0.16, "rev-vdW-DF2": 0.3, "RPBE": 0.14}, {"member": "Ni", "note": "[Ni's share of the crystal] + 2 HCl + NH₃ → NiCl₂(NH₃) + H₂.", "r²SCAN+rVV10": -0.23, "rev-vdW-DF2": 0.38, "RPBE": 0.08}], "agreement": {"margin": 0.03, "all methods but RPBE": {"on_each_member's_sign": {"agree": 1, "disagree": 1}, "on_each_pair's_order": {"agree": 0, "disagree": 1}}, "all methods": {"on_each_member's_sign": {"agree": 1, "disagree": 1}, "on_each_pair's_order": {"agree": 0, "disagree": 1}}, "rev-vdW-DF2 against r²SCAN+rVV10": {"on_each_member's_sign": {"agree": 1, "disagree": 1}, "on_each_pair's_order": {"agree": 0, "disagree": 1}, "mean_difference": 0.375, "mean_absolute_difference_as_percent_of_the_mean_size": 192.3, "mean_absolute_difference_in_changes_between_members_as_percent_of_their_mean_size": 120.5}, "RPBE against r²SCAN+rVV10": {"on_each_member's_sign": {"agree": 1, "disagree": 1}, "on_each_pair's_order": {"agree": 1, "disagree": 0}, "mean_difference": 0.145, "mean_absolute_difference_as_percent_of_the_mean_size": 84.6, "mean_absolute_difference_in_changes_between_members_as_percent_of_their_mean_size": 84.6}}}]}